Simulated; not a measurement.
{"formula": "Cs3PbCd2Br9", "space_group": "P-3m1", "property": "electric field gradients and quadrupole couplings", "method": {"name": "r²SCAN+rVV10", "program": "dft", "known_error": "In our tests on 74 crystals, 83 quadrupole couplings of various elements lay typically 10% from the measured ones, and within 25% four times in five, though small ones can be far off."}, "notes": ["The gradients are for atoms at rest. Vzz is the tensor's principal value of largest size. A coupling is the size of eQVzz/h, for the isotope's tabulated quadrupole moment Q (Stone, IAEA, INDC(NDS)-0833, 2021). A site's number counts its element's sites in the structure's order.", "Spin–orbit coupling is left out, which can move the gradients at and beside Pb. In our tests it moved some heavy elements' by next to nothing, and Bi's in Bi₂Se₃ by over half.", "We haven't compared a gradient at Pb with measurement, so the known error doesn't cover it.", "The remaining notes are on the crystal's structure and ground state.", "With spin–orbit coupling a gap in r²SCAN+rVV10 is usually too narrow, so it needn't be nearer the real one than the gap without."], "caution": "The crystal's structure or ground state is in some doubt; see the notes after the results.", "values": {"sites": {"Cs1": {"Vzz_1e21_V_per_m2": 0.27, "asymmetry": 0.0, "isotope": "133Cs", "quadrupole_coupling_size_MHz": 0.022, "highest_NQR_line_MHz": 0.005}, "Cs2": {"Vzz_1e21_V_per_m2": 0.0}, "Pb": {"Vzz_1e21_V_per_m2": -0.05, "asymmetry": 0.0}, "Cd": {"Vzz_1e21_V_per_m2": 0.27, "asymmetry": 0.0}, "Br1": {"Vzz_1e21_V_per_m2": 27.6, "asymmetry": 0.01, "Vzz_axis": "towards a neighbouring Cd", "isotope": "79Br", "quadrupole_coupling_size_MHz": 206, "highest_NQR_line_MHz": 103}, "Br2": {"Vzz_1e21_V_per_m2": 23.4, "asymmetry": 0.01, "Vzz_axis": "along its bonds to Cd and Pb", "isotope": "79Br", "quadrupole_coupling_size_MHz": 174, "highest_NQR_line_MHz": 87.2}}}, "structure": {"cell": {"a": 7.935, "c": 9.747}, "sites": [["Cs", "1a", 0, 0, 0], ["Cs", "2d", "1/3", "2/3", 0.3298], ["Pb", "1b", 0, 0, 0.5], ["Cd", "2d", "1/3", "2/3", 0.8428], ["Br", "3e", 0.5, 0, 0], ["Br", "6i", 0.1727, 0.8273, 0.6767]], "relaxed_in": "r²SCAN+rVV10", "starting_structure": "a calculated one from the Alexandria database"}, "ground_state": {"method": "r²SCAN+rVV10", "program": "dft", "energy_above_hull_meV_per_atom": 19, "magnetic_order": "none"}, "notes_on_the_results": {"notes": ["By Löwdin's projections, Br1's p orbital along the axis of Vzz holds 1.77 electrons, and the two across it 1.90 each on average; Br2's p orbital along the axis of Vzz holds 1.72 electrons, and the two across it 1.89 each on average. These counts move charge from anions to cations, so they compare only between sites with like neighbours, and to about 0.03 electron. In our tests an imbalance of under 0.2 electron followed the gradient poorly.", "At Cs2, Vzz is under 0.005 in size, and is counted as zero.", "The remaining notes are on the crystal's structure and ground state.", "Spin–orbit coupling narrows the gap in r²SCAN+rVV10 little, if at all. In our tests on such compounds of Pb, Bi or Po, that gap was typically 20 to 30% narrower than HSE06's, which may itself be too wide."]}, "run_times": {"this_property": ["r²SCAN+rVV10 single point with electric field gradients (15 atoms, 100 k-points): 12 s on 16 vCPUs (Intel Xeon).", "r²SCAN+rVV10 single point (15 atoms, 100 k-points): 7 s on 16 vCPUs (AMD EPYC).", "Together these used 5.1 vCPU-minutes."]}}